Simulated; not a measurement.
{"formula": "FeCoP2", "space_group": "Pmn2_1", "property": "optical response and colour of a metal", "method": {"name": "r²SCAN", "program": "dft", "known_error": "In our tests on 21 metals, its reflectance near 633 nm missed the measured one by 4 percentage points in the median, but by 19 to 28 in copper, TiN and AuAl₂, and in an earlier test by 38 in VN."}, "notes": ["The spectrum is that of independent particles, without local fields or spin–orbit coupling. The free electrons' damping isn't calculated, but taken as 0.1 eV. The transitions between bands are smeared by 0.1 eV, and their lifetimes, which would smooth peaks and dips, are left out.", "A reflectance is a flat surface's at normal incidence, and the colour is that of its mirror reflection in daylight. They and ε are means over polarisations. The film is free-standing and has that mean ε, and the sunlight is AM1.5G. The sphere is far smaller than the wavelength, and a value for a range is a mean over photon energy.", "The lowest plasmon is taken as the first energy at which ε₁ rises through zero with an ε₂ under 2, or under 5 if that zero is sharp. The strongest peak of energy loss can lie far higher. Over 8 eV ε₁ often grazes zero, so the plasmon can be many eV wide, and another zero could have counted. Its energy hasn't been tested against measurement.", "The remaining notes are on the crystal's structure and ground state.", "r²SCAN puts the magnetic metals Cr, Fe and Co too low in energy beside many of their compounds, so one that has been made can seem unstable, most of all where that element is among its competing phases."], "structure": {"cell": {"a": 3.211, "b": 4.989, "c": 5.571}, "sites": [["Fe", "2a", 0, 0.2517, 0], ["Co", "2a", 0, 0.7517, 0.0959], ["P", "2a", 0, 0.0599, 0.3746], ["P", "2a", 0, 0.5609, 0.7194]], "relaxed_in": "r²SCAN", "starting_structure": "a calculated one from the Open Quantum Materials Database"}, "values": {"unscreened_plasma_energy_of_free_electrons_eV": 3.13, "least_unscreened_plasma_energy_over_polarisations_eV": 2.42, "polarisation_of_plasmon_and_onset": "along a", "lowest_plasmon_eV": 22.56, "interband_onset_eV": 0.35, "reflectance_percent": {"450 nm": 41, "550 nm": 50, "633 nm": 51, "650 nm": 51}, "permittivity_at_633_nm": {"ε1": 11, "ε2": 22}, "interband_ε2": {"0.5 eV": 3.0, "0.75 eV": 8.0, "1 eV": 14, "1.25 eV": 19, "1.5 eV": 15, "2 eV": 22, "3 eV": 12, "5 eV": 14}, "colour_CIELAB": {"L*": 75, "a*": -1, "b*": 8, "C*": 8}, "sunlight_absorbed_by_an_opaque_piece_percent": 53, "daylight_through_a_10_nm_film_percent": 23, "width_of_hyperbolic_range_eV": 0.02, "absorption_of_a_small_sphere_in_water_um2_per_um3": {"400 to 700 nm": 11, "700 to 1350 nm": 3.2}, "mean_interband_ε2_from_800_to_2500_nm": 13}, "ground_state": {"method": "r²SCAN", "program": "dft", "energy_above_hull_meV_per_atom": 1, "magnetic_order": "none"}, "notes_on_the_results": {"notes": ["The free electrons' plasma energy is 3.13 eV (3.9 along a, 2.4 along b and 2.9 along c). The plasmon is given for light polarised along a, where the crystal conducts best. That polarisation's ε₁ first rises through zero at 0.68 eV, but with an ε₂ of 12 that is too damped to count as a plasmon. The lowest zero that is sharp, or has little loss, is the plasmon at 22.56 eV.", "Up to 8 eV, the mean ε₂ of the transitions between bands has local peaks of 20 at 1.2 eV, 23 at 1.9 eV and 16 at 5.8 eV. For light polarised along a, the ε₂ of the transitions between bands first reaches 1 at 0.35 eV. A clear window, in which it stays under 1 just above the plasmon, is looked for only where the plasmon lies under 5 eV.", "At 633 nm, depending on the polarisation, it reflects 50% along a, 49% along b and 54% along c, a contrast of 4 points by the unrounded values.", "The absorption of a small sphere of it in water has no strong, clear peak between 0.5 and 5 eV, but rises to 26 μm² per μm³ by 5 eV. The sphere's plasmon needs ε₁ near −3.5 and a small ε₂.", "From 5.71 eV to 6.23 eV, ε₁ is negative for one polarisation and positive for another, and that is the widest of several such stretches. But to count as hyperbolic it has to be larger in size than ε₂ in both, and no such range is 0.05 eV wide. Within that stretch it comes nearest at 5.95 eV, where ε is −2.0 + 15i along a, 0.94 + 14i along b and 2.3 + 17i along c."]}, "run_times": {"this_property": ["r²SCAN single point with independent-particle optics (8 atoms, 672 k-points, 336-point k-mesh for the optics, 94 bands, k·p interpolation between the k-points): 97 s on 4 vCPUs (AMD EPYC)."]}}